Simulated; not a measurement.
{"material": "Ge/Si₀.₅₃₁₂₅Ge₀.₄₀₆₂₅Sn₀.₀₆₂₅ on Si₀.₂₅Ge₀.₇₅(001)", "family": "junctions of silicon, germanium and tin", "design": {"substrate": "Si0.25Ge0.75", "face": "001", "first": "Ge", "second": "Si0.53125Ge0.40625Sn0.0625"}, "junction": "Ge/Si₀.₅₃₁₂₅Ge₀.₄₀₆₂₅Sn₀.₀₆₂₅ on Si₀.₂₅Ge₀.₇₅(001)", "substrate": "Si0.25Ge0.75", "face": "001", "method": "VASP 6.6.1. Each layer is strained to the substrate's lattice and relaxed in r²SCAN+rVV10. Its band edges are HSE06's, plus the shift that spin–orbit coupling gives the valence edge in r²SCAN. A superlattice of the two, relaxed in r²SCAN, lines them up. An alloy's conduction edge is the centre of its lowest unfolded valley. In the second layer, high levels have a lower weight in that centre, which falls to nothing between 1.2 and 1.6 eV above the mean energy of the lower half of the valley's weight. In the second layer, the small cell gives only each valley's mean over its equivalent points, which is split as the same strain splits it in the parent crystals, by their HSE06 runs. A parent with no gap, or with no run under this sign of strain, takes a similar crystal's splitting. In group IV, X keeps the small cell's own splitting. An alloy's valence edge comes from the centre of its cell's three top levels, split again by the standard three-band formula, with its parents' calculated splitting under this strain and the cell's own strength of spin–orbit coupling.", "check_against_measurements": {"summary": "Against 19 measured junctions on (001), the barrier for holes missed by 0.10 eV on average, which passed narrowly. Most were measured by only one laboratory each, 17 have pure silicon as one side, and only three differ in tin, by up to 10%. The four barriers for electrons all join silicon to alloys with at most 35% germanium, so those in germanium-rich or tin alloys are unchecked, as are junctions of germanium with its tin alloys, the (110) face and the gaps.", "properties": {"barrier for holes": {"bar": "met", "least_change_taken_as_resolved": "0.2 eV"}, "barrier for electrons": {"bar": "missed, with only four measured junctions against the six needed, though those were 0.05 eV off on average", "least_change_taken_as_resolved": "0.2 eV"}}}, "limits": "The atoms are at rest and the interfaces abrupt. Each layer is taken as coherent and uniform, whether or not it could be grown so. This method's gaps are mostly too small, by up to about 0.3 eV in cubic III–V compounds, 0.5 in cubic II–VI ones and 0.9 in ZnO, so it can close a narrow gap that is really open. Against the centre of the top levels in cells of 256 atoms, in r²SCAN without spin–orbit coupling, an alloy's valence edge was mostly within 0.04 eV, but up to 0.12 too low in alloys of very unlike anions, whose highest, partly localised level lay up to 0.18 above it. The small cell also mixes the valleys, so the conduction edge can lie 0.3 eV or more above the cell's lowest level, and is then uncertain by about 0.1. The check against measurements was made without the lower weight of high levels or the parents' splitting of the valleys, so it doesn't test those steps.", "definition": "A barrier is the step in energy that a carrier meets in passing from the first layer into the second, as the mean of the superlattice's two interfaces. For electrons it is the second layer's conduction edge less the first's, and for holes the first layer's valence edge less the second's.", "barriers_eV": {"HSE06": {"electrons": -0.176, "holes": 0.368}, "HSE06 with spin–orbit coupling": {"electrons": -0.176, "holes": 0.4}}, "alignment_as_calculated": "of type II, with electrons in the second layer and holes in the first, whose edges lie 0.53 eV apart, though its smaller barrier is near enough to zero for the method's error to change the type", "first_layer": {"material": "Ge", "cell": "four atoms", "unstrained_a_by_Vegards_law_A": 5.65, "mean_strain_in_plane_percent": -0.96, "strain_along_growth_axis_percent": 0.76, "mean_tensile_stress_in_plane_GPa": -1.5, "mean_bond_lengths_A": {"Ge–Ge": 2.437}, "band_gap_eV": {"HSE06": 0.8, "HSE06 with spin–orbit coupling": 0.704}, "HSE06_valleys_above_conduction_edge_eV": {"L": [0.0, 0.0, 0.0, 0.0], "Δ": [0.13, 0.13, 0.3], "Γ": [0.17], "X": [0.34, 0.34, 0.48]}, "r2SCAN_splitting_of_top_two_valence_bands_eV": 0.078, "structure_before_relaxing": {"cell_A": [[3.957, 0.0, 0.0], [0.0, 3.957, 0.0], [0.0, 0.0, 5.701]], "symbols": ["Ge", "Ge", "Ge", "Ge"], "positions_A": [[0.0, 0.0, 0.713], [1.978, 0.0, 2.138], [1.978, 1.978, 3.563], [0.0, 1.978, 4.989]]}, "structure_after_relaxing": {"cell_A": [[3.957, 0.0, 0.0], [0.0, 3.957, 0.0], [0.0, 0.0, 5.693]], "symbols": ["Ge", "Ge", "Ge", "Ge"], "positions_A": [[0.0, -0.0, 0.712], [1.978, 0.0, 2.135], [1.978, 1.978, 3.558], [-0.0, 1.978, 4.981]]}}, "second_layer": {"material": "Si0.53125Ge0.40625Sn0.0625", "cell": "one special quasirandom structure of 32 atoms", "unstrained_a_by_Vegards_law_A": 5.589, "mean_strain_in_plane_percent": 0.13, "strain_along_growth_axis_percent": -0.32, "mean_tensile_stress_in_plane_GPa": 0.4, "mean_bond_lengths_A": {"Ge–Ge": 2.451, "Ge–Sn": 2.575, "Si–Ge": 2.408, "Si–Si": 2.363, "Si–Sn": 2.545}, "band_gap_eV": {"HSE06": 0.992, "HSE06 with spin–orbit coupling": 0.927}, "HSE06_valleys_above_conduction_edge_eV": {"Δ": [0.02, 0.02, 0.0], "X": [0.16, 0.14, 0.06], "L": [0.39, 0.39, 0.39, 0.39], "Γ": [1.32]}, "splitting_of_top_two_valence_bands_from_its_parents_under_this_strain_eV": 0.011, "small_cells_own_highest_level_above_the_valence_edge_eV": 0.021, "structure_before_relaxing": {"cell_A": [[7.914, 0.0, 0.0], [0.0, 7.914, 0.0], [0.0, 0.0, 11.165]], "symbols": ["Ge", "Si", "Si", "Si", "Si", "Si", "Si", "Ge", "Ge", "Sn", "Ge", "Si", "Sn", "Ge", "Si", "Si", "Si", "Si", "Ge", "Ge", "Si", "Si", "Si", "Ge", "Ge", "Ge", "Ge", "Si", "Si", "Si", "Ge", "Ge"], "positions_A": [[0.0, 0.0, 0.698], [1.978, 0.0, 2.093], [1.978, 1.978, 3.489], [0.0, 1.978, 4.885], [0.0, 0.0, 6.28], [1.978, 0.0, 7.676], [1.978, 1.978, 9.071], [0.0, 1.978, 10.467], [0.0, 3.957, 0.698], [1.978, 3.957, 2.093], [1.978, 5.935, 3.489], [0.0, 5.935, 4.885], [0.0, 3.957, 6.28], [1.978, 3.957, 7.676], [1.978, 5.935, 9.071], [0.0, 5.935, 10.467], [3.957, 0.0, 0.698], [5.935, 0.0, 2.093], [5.935, 1.978, 3.489], [3.957, 1.978, 4.885], [3.957, 0.0, 6.28], [5.935, 0.0, 7.676], [5.935, 1.978, 9.071], [3.957, 1.978, 10.467], [3.957, 3.957, 0.698], [5.935, 3.957, 2.093], [5.935, 5.935, 3.489], [3.957, 5.935, 4.885], [3.957, 3.957, 6.28], [5.935, 3.957, 7.676], [5.935, 5.935, 9.071], [3.957, 5.935, 10.467]]}, "structure_after_relaxing": {"cell_A": [[7.914, 0.0, 0.0], [0.0, 7.914, 0.0], [0.0, 0.0, 11.142]], "symbols": ["Ge", "Si", "Si", "Si", "Si", "Si", "Si", "Ge", "Ge", "Sn", "Ge", "Si", "Sn", "Ge", "Si", "Si", "Si", "Si", "Ge", "Ge", "Si", "Si", "Si", "Ge", "Ge", "Ge", "Ge", "Si", "Si", "Si", "Ge", "Ge"], "positions_A": [[0.005, -0.023, 0.706], [2.019, 0.018, 2.086], [1.975, 1.836, 3.552], [0.012, 1.824, 4.826], [-0.011, 0.005, 6.298], [1.974, -0.005, 7.65], [2.0, 1.931, 9.035], [-0.019, 1.951, 10.36], [-0.074, 3.984, 0.574], [1.965, 3.938, 2.134], [2.005, 6.074, 3.583], [-0.016, 6.08, 4.855], [-0.013, 3.944, 6.24], [2.085, 3.967, 7.753], [1.971, 5.988, 9.063], [0.008, 5.966, 10.388], [3.956, 0.006, 0.735], [5.9, -0.007, 2.051], [5.945, 1.925, 3.464], [3.948, 1.95, 4.933], [3.966, -0.022, 6.327], [5.937, 0.023, 7.622], [5.909, 1.939, 8.994], [3.973, 1.902, 10.412], [4.028, 3.948, 0.61], [5.945, 3.968, 2.089], [5.913, 5.994, 3.498], [3.976, 5.963, 4.961], [3.973, 3.978, 6.286], [5.828, 3.936, 7.722], [5.94, 5.978, 9.02], [3.943, 6.006, 10.441]]}}, "superlattice_before_relaxing": {"cell_A": [[7.914, 0.0, 0.0], [0.0, 7.914, 0.0], [0.0, 0.0, 33.791]], "symbols": ["Ge", "Ge", "Ge", "Ge", "Ge", "Ge", "Ge", "Ge", "Ge", "Ge", "Ge", "Ge", "Ge", "Ge", "Ge", "Ge", "Ge", "Ge", "Ge", "Ge", "Ge", "Ge", "Ge", "Ge", "Ge", "Ge", "Ge", "Ge", "Ge", "Ge", "Ge", "Ge", "Ge", "Ge", "Ge", "Ge", "Ge", "Ge", "Ge", "Ge", "Ge", "Ge", "Ge", "Ge", "Ge", "Ge", "Ge", "Ge", "Ge", "Si", "Si", "Si", "Si", "Si", "Si", "Ge", "Ge", "Sn", "Ge", "Si", "Sn", "Ge", "Si", "Si", "Si", "Si", "Ge", "Ge", "Si", "Si", "Si", "Ge", "Ge", "Ge", "Ge", "Si", "Si", "Si", "Ge", "Ge", "Ge", "Si", "Si", "Si", "Ge", "Sn", "Ge", "Si", "Si", "Si", "Ge", "Ge", "Ge", "Ge", "Ge", "Si"], "positions_A": [[0.0, 0.0, 0.712], [1.978, 0.0, 2.135], [1.978, 1.978, 3.558], [0.0, 1.978, 4.981], [0.0, 0.0, 6.404], [1.978, 0.0, 7.828], [1.978, 1.978, 9.251], [0.0, 1.978, 10.674], [0.0, 0.0, 12.097], [1.978, 0.0, 13.52], [1.978, 1.978, 14.944], [0.0, 1.978, 16.367], [0.0, 3.957, 0.712], [1.978, 3.957, 2.135], [1.978, 5.935, 3.558], [0.0, 5.935, 4.981], [0.0, 3.957, 6.404], [1.978, 3.957, 7.828], [1.978, 5.935, 9.251], [0.0, 5.935, 10.674], [0.0, 3.957, 12.097], [1.978, 3.957, 13.52], [1.978, 5.935, 14.944], [0.0, 5.935, 16.367], [3.957, 0.0, 0.712], [5.935, 0.0, 2.135], [5.935, 1.978, 3.558], [3.957, 1.978, 4.981], [3.957, 0.0, 6.404], [5.935, 0.0, 7.828], [5.935, 1.978, 9.251], [3.957, 1.978, 10.674], [3.957, 0.0, 12.097], [5.935, 0.0, 13.52], [5.935, 1.978, 14.944], [3.957, 1.978, 16.367], [3.957, 3.957, 0.712], [5.935, 3.957, 2.135], [5.935, 5.935, 3.558], [3.957, 5.935, 4.981], [3.957, 3.957, 6.404], [5.935, 3.957, 7.828], [5.935, 5.935, 9.251], [3.957, 5.935, 10.674], [3.957, 3.957, 12.097], [5.935, 3.957, 13.52], [5.935, 5.935, 14.944], [3.957, 5.935, 16.367], [0.005, 7.891, 17.785], [2.019, 0.018, 19.165], [1.975, 1.836, 20.631], [0.012, 1.824, 21.904], [7.903, 0.005, 23.376], [1.974, 7.909, 24.729], [2.0, 1.931, 26.113], [7.895, 1.951, 27.439], [7.84, 3.984, 17.652], [1.965, 3.938, 19.213], [2.005, 6.074, 20.661], [7.898, 6.08, 21.934], [7.901, 3.944, 23.319], [2.085, 3.967, 24.832], [1.971, 5.988, 26.141], [0.008, 5.966, 27.467], [3.956, 0.006, 17.813], [5.9, 7.907, 19.129], [5.945, 1.925, 20.543], [3.948, 1.95, 22.012], [3.966, 7.892, 23.406], [5.937, 0.023, 24.701], [5.909, 1.939, 26.073], [3.973, 1.902, 27.491], [4.028, 3.948, 17.688], [5.945, 3.968, 19.167], [5.913, 5.994, 20.576], [3.976, 5.963, 22.04], [3.973, 3.978, 23.365], [5.828, 3.936, 24.8], [5.94, 5.978, 26.098], [3.943, 6.006, 27.52], [0.005, 7.891, 28.926], [2.019, 0.018, 30.306], [1.975, 1.836, 31.772], [0.012, 1.824, 33.046], [7.84, 3.984, 28.794], [1.965, 3.938, 30.355], [2.005, 6.074, 31.803], [7.898, 6.08, 33.075], [3.956, 0.006, 28.955], [5.9, 7.907, 30.271], [5.945, 1.925, 31.684], [3.948, 1.95, 33.154], [4.028, 3.948, 28.83], [5.945, 3.968, 30.309], [5.913, 5.994, 31.718], [3.976, 5.963, 33.182]]}, "superlattice_after_relaxing": {"cell_A": [[7.914, 0.0, 0.0], [0.0, 7.914, 0.0], [0.0, 0.0, 33.791]], "symbols": ["Ge", "Ge", "Ge", "Ge", "Ge", "Ge", "Ge", "Ge", "Ge", "Ge", "Ge", "Ge", "Ge", "Ge", "Ge", "Ge", "Ge", "Ge", "Ge", "Ge", "Ge", "Ge", "Ge", "Ge", "Ge", "Ge", "Ge", "Ge", "Ge", "Ge", "Ge", "Ge", "Ge", "Ge", "Ge", "Ge", "Ge", "Ge", "Ge", "Ge", "Ge", "Ge", "Ge", "Ge", "Ge", "Ge", "Ge", "Ge", "Ge", "Si", "Si", "Si", "Si", "Si", "Si", "Ge", "Ge", "Sn", "Ge", "Si", "Sn", "Ge", "Si", "Si", "Si", "Si", "Ge", "Ge", "Si", "Si", "Si", "Ge", "Ge", "Ge", "Ge", "Si", "Si", "Si", "Ge", "Ge", "Ge", "Si", "Si", "Si", "Ge", "Sn", "Ge", "Si", "Si", "Si", "Ge", "Ge", "Ge", "Ge", "Ge", "Si"], "positions_A": [[-0.027, -0.002, 0.719], [1.974, -0.007, 2.122], [1.979, 1.98, 3.534], [0.005, 1.983, 4.968], [0.0, 0.001, 6.39], [1.98, -0.0, 7.814], [1.98, 1.982, 9.237], [0.005, 1.986, 10.664], [0.012, 0.0, 12.072], [1.98, 0.003, 13.512], [1.98, 1.973, 14.952], [-0.018, 1.95, 16.354], [0.006, 3.949, 0.65], [1.973, 3.959, 2.105], [1.972, 5.929, 3.544], [0.002, 5.927, 4.977], [0.003, 3.953, 6.399], [1.98, 3.956, 7.815], [1.979, 5.931, 9.236], [0.005, 5.929, 10.663], [0.001, 3.958, 12.103], [1.982, 3.958, 13.531], [1.984, 5.945, 14.947], [-0.013, 5.971, 16.347], [3.983, -0.025, 0.738], [5.94, -0.001, 2.169], [5.937, 1.993, 3.553], [3.953, 1.984, 4.966], [3.959, -0.002, 6.385], [5.936, 0.0, 7.816], [5.936, 1.98, 9.242], [3.954, 1.985, 10.662], [3.946, 0.001, 12.071], [5.935, 0.0, 13.464], [5.935, 1.945, 14.912], [3.977, 1.936, 16.359], [3.954, 3.977, 0.678], [5.943, 3.953, 2.097], [5.943, 5.916, 3.551], [3.956, 5.926, 4.964], [3.955, 3.956, 6.394], [5.935, 3.955, 7.816], [5.936, 5.933, 9.241], [3.954, 5.931, 10.662], [3.958, 3.958, 12.098], [5.934, 3.96, 13.531], [5.932, 5.972, 14.917], [3.972, 5.981, 16.365], [0.007, 7.914, 17.842], [2.037, 0.018, 19.181], [1.985, 1.835, 20.648], [0.015, 1.821, 21.916], [7.904, 0.006, 23.39], [1.974, 7.909, 24.74], [2.002, 1.926, 26.123], [7.894, 1.95, 27.434], [7.828, 3.965, 17.707], [1.971, 3.942, 19.237], [2.01, 6.078, 20.682], [7.899, 6.085, 21.949], [7.9, 3.944, 23.332], [2.086, 3.969, 24.85], [1.972, 5.994, 26.152], [0.008, 5.968, 27.465], [3.957, 0.005, 17.79], [5.884, 7.912, 19.146], [5.932, 1.919, 20.574], [3.944, 1.95, 22.043], [3.963, 7.891, 23.425], [5.937, 0.024, 24.71], [5.904, 1.936, 26.082], [3.971, 1.889, 27.507], [4.039, 3.956, 17.718], [5.939, 3.965, 19.213], [5.908, 6.001, 20.599], [3.975, 5.965, 22.063], [3.971, 3.981, 23.385], [5.825, 3.937, 24.816], [5.936, 5.983, 26.109], [3.941, 6.019, 27.538], [0.001, 7.892, 28.918], [1.983, 0.021, 30.329], [1.945, 1.852, 31.781], [0.004, 1.941, 33.102], [7.843, 3.984, 28.778], [1.965, 3.935, 30.338], [1.979, 6.057, 31.801], [7.898, 5.963, 33.119], [3.955, 0.007, 29.003], [5.929, 7.906, 30.298], [5.971, 1.95, 31.68], [3.953, 1.947, 33.091], [4.027, 3.946, 28.819], [5.947, 3.967, 30.281], [5.937, 5.965, 31.715], [3.976, 5.961, 33.12]]}, "run_times": ["r²SCAN+rVV10 relaxation of a strained layer in VASP, 2 runs (4 to 32 atoms): 183 to 1,498 s each on 16 vCPUs (AMD EPYC, Intel Xeon).", "r²SCAN and HSE06 levels of a strained layer in VASP, 2 runs (4 to 32 atoms): 183 to 1,374 s each on 16 vCPUs (Intel Xeon).", "r²SCAN levels of a strained layer, without and with spin–orbit coupling, in VASP, 2 runs (4 to 32 atoms): 90 to 400 s each on 16 vCPUs (AMD EPYC).", "r²SCAN relaxation of the superlattice in VASP (96 atoms): 1,735 s on 60 vCPUs (Intel Xeon)."]}